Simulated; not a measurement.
{"formula": "Pd2Pt4Cu3", "space_group": "P3m1", "property": "orbital make-up of the electronic states", "method": {"name": "r²SCAN, with Löwdin's projections of the states", "program": "our DFT code", "known_error": "In our tests on 61 crystals, our DFT code and VASP agreed within 0.05 eV on a centre and 1 point on a share nine times in ten, but another choice of orbitals often changes a share by 10 to 60% of itself, and typically moves a centre by 0.1 eV, or by 0.3 for an early metal's d and 0.7 for a metal's p."}, "notes": ["Our DFT code projects the states on free atoms' orbitals, made orthogonal by Löwdin's method, and our own script averages over energy, so counts and shares are approximate.", "A shell's centre is the mean energy of the middle 80% of its filled states, over all its element's atoms, and its marks are the means around their 10% and 90% points. Its count includes its share of the bonds, so a formally empty shell has one too.", "Energies are from the Fermi level, and states are counted down to −12 eV. A shell may have gaps between its marks, so its centre is a mean and needn't be a level. Weight in a distant band can pull a mark far out, and the centre too.", "Densities of states are of both spins, and are converged to about 5%, except beside narrow peaks and in dips. Those at the Fermi level are averaged over about 0.1 eV, so beside a steep edge they take in its tail.", "The rest of the states lies in shells that aren't named, such as most elements' outer s, or in no orbital, as between the atoms. Most metals' empty p shells aren't projected on, so their neighbours' counts and shares take in part of that weight.", "These states are calculated without spin–orbit coupling, which would split Pt 5d."], "structure": {"cell": {"a": 2.705, "c": 20.297}, "sites": [["Pd", "1a", 0, 0, 0], ["Pd", "1a", 0, 0, 0.2071], ["Pt", "1a", 0, 0, 0.3394], ["Pt", "1a", 0, 0, 0.5491], ["Pt", "1b", "1/3", "2/3", 0.6708], ["Pt", "1b", "1/3", "2/3", 0.8812], ["Cu", "1a", 0, 0, 0.776], ["Cu", "1b", "1/3", "2/3", 0.1036], ["Cu", "1b", "1/3", "2/3", 0.4441]], "relaxed_in": "r²SCAN", "starting_structure": "a calculated one from the Alexandria database"}, "values": {"filled_shells": {"Pd 4d": {"electrons_per_atom": 9.3, "centre_eV": -2.6, "lower_mark_eV": -4.7, "upper_mark_eV": -0.6}, "Pt 5d": {"electrons_per_atom": 9.0, "centre_eV": -3.28, "lower_mark_eV": -5.9, "upper_mark_eV": -0.6}, "Cu 3d": {"electrons_per_atom": 9.8, "centre_eV": -2.2, "lower_mark_eV": -3.9, "upper_mark_eV": -0.9}}, "states_at_the_fermi_level_per_eV_per_atom": 0.84, "mean_states_per_eV_per_atom_in_ranges_from_the_fermi_level": {"−1.5 to 0 eV": 1.67, "−0.3 to 0 eV": 0.92, "0 to 0.3 eV": 0.69, "0 to 1.5 eV": 0.38}, "shares_at_the_fermi_level_percent": {"Pt 5d": 45, "Pd 4d": 30, "Cu 3d": 13, "the rest": 12}, "states_at_the_fermi_level_per_eV_per_atom_of_its_element": {"Pd 4d": 1.15, "Pt 5d": 0.86, "Cu 3d": 0.32}}, "ground_state": {"method": "r²SCAN", "program": "our DFT code", "energy_above_hull_meV_per_atom": 76, "magnetic_order": "none"}, "notes_on_the_results": {"notes": ["Within 1.5 eV of the Fermi level the density of states, per eV and atom and averaged over about 0.1 eV, is highest (2.13) at −0.95 eV. Within 1.5 eV of the Fermi level it is lowest (0.28) at +0.85 eV."]}, "run_times": {"this_property": ["Our DFT code, r²SCAN single point with density of states (9 atoms, 675 k-points, 3,136-point k-mesh for the density of states): 73 s on 16 vCPUs (Intel Xeon)."]}}